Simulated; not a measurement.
{"formula": "Na2SrThO4", "space_group": "P2/m", "property": "spin–orbit splittings at the band edges", "method": {"name": "r²SCAN with spin–orbit coupling", "program": "dft", "known_error": "In our tests on 11 semiconductors with no atom heavier than tellurium, r²SCAN's split-off energies were typically 5% under the measured ones (in Carrier and Wei, arXiv:cond-mat/0403409), while its gaps are usually too narrow, and its spin splittings have had only one test against measurement (Sakano et al., arXiv:1205.3005)."}, "notes": ["The bands, and so the gap, were made self-consistent with spin–orbit coupling, with no atom moved.", "The crystal has an inversion, which with time reversal keeps every level twofold, so no band's spins are split.", "Coordinates of k are in the reciprocal axes of the conventional cell.", "The remaining notes are on the crystal's structure and ground state.", "The gap in r²SCAN is typically 20 to 30% too narrow, by our tests.", "With spin–orbit coupling a gap in r²SCAN is usually too narrow, so it needn't be nearer the real one than the gap without."], "values": {"r²SCAN_gap_without_the_coupling_eV": 4.01, "r²SCAN_gap_with_the_coupling_eV": 3.88, "valence_top_at": "zone-boundary point k = (0, 0.5, 0.5)", "conduction_bottom_at": "Γ", "valence_spin_splitting_meV": 0, "valence_spin_splitting_coefficient_α_eV_Å": 0, "conduction_spin_splitting_meV": 0, "conduction_spin_splitting_coefficient_α_eV_Å": 0}, "structure": {"cell": {"a": 5.907, "b": 3.647, "c": 6.274, "beta": 110.28}, "sites": [["Na", "1a", 0, 0, 0], ["Na", "1f", 0, 0.5, 0.5], ["Sr", "1e", 0.5, 0.5, 0], ["Th", "1g", 0.5, 0, 0.5], ["O", "2m", 0.2819, 0, 0.7347], ["O", "2n", 0.2793, 0.5, 0.2796]], "relaxed_in": "r²SCAN", "starting_structure": "a calculated one from the Alexandria database"}, "ground_state": {"method": "r²SCAN", "program": "dft", "energy_above_hull_meV_per_atom": 48, "magnetic_order": "none"}, "notes_on_the_results": {"notes": ["Without the coupling, neither edge is a threefold level that lies clear of the other bands, so no split-off energy is given."]}, "run_times": {"this_property": ["r²SCAN+SOC single point with band energies (8 atoms, 80 k-points, with a search for the band edges over many further k-points): 5 s on 16 vCPUs (AMD EPYC)."]}}